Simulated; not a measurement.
{"formula": "RbSc(CO3)2", "space_group": "C2/c", "property": "Bader charges", "method": {"name": "r²SCAN, with Bader's analysis of the density", "program": "our DFT code", "known_error": "In our tests on over 100 crystals, our DFT code's and VASP's mean charges of an element differed by 0.01 e in the median, and by about 0.3 e at most, in perchlorates, where our DFT code's match a calculation with all the electrons."}, "notes": ["A Bader charge is not an oxidation state: in a salt it's usually smaller, and in an alloy it also counts how the atoms share the space.", "Our own script averages the atoms' charges, and gives any maximum of the density on a bond between two like atoms of a non-metal or metalloid to those atoms.", "The remaining notes are on the crystal's structure and ground state.", "The gap in r²SCAN is typically 20 to 30% too narrow, by our tests."], "caution": "The crystal's structure or ground state is in some doubt; see the notes after the results.", "values": {"mean_charges_e": {"Rb": 0.89, "Sc": 2.22, "C": 2.39, "O": -1.32}, "mean_basin_volumes_Å3": {"Rb": 25.0, "Sc": 8.5, "C": 3.2, "O": 15.6}}, "structure": {"cell": {"a": 8.587, "b": 9.525, "c": 6.959, "beta": 110.31}, "sites": [["Rb", "4e", 0, 0.1003, 0.25], ["Sc", "4e", 0, 0.6635, 0.25], ["C", "8f", 0.2052, 0.3921, 0.2116], ["O", "8f", 0.086, 0.3362, 0.0655], ["O", "8f", 0.1559, 0.1727, 0.7103], ["O", "8f", 0.1881, 0.4877, 0.7844]], "relaxed_in": "r²SCAN", "starting_structure": "a calculated one from the Alexandria database"}, "ground_state": {"method": "r²SCAN", "program": "our DFT code", "energy_above_hull_meV_per_atom": 11, "magnetic_order": "none"}, "notes_on_the_results": {"notes": ["The remaining notes are on the crystal's structure and ground state.", "The crystal lies 11 meV per atom above another structure of this formula, one from our own calculations in space group R-3."]}, "run_times": {"this_property": ["Our DFT code, r²SCAN single point with Bader charges (20 atoms, 160 k-points): 23 s on 16 vCPUs (Intel Xeon)."]}}